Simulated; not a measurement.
{"formula": "C4H6EuN3O7", "space_group": "P3_221", "property": "electric field gradients and quadrupole couplings", "method": {"name": "r²SCAN+rVV10", "program": "dft", "known_error": "In our tests on 74 crystals, none a known magnet or with a U, 83 quadrupole couplings lay typically 10% from the measured ones, but small ones can be far off, and in four salts with nearly degenerate d orbitals Fe's Mössbauer splittings were mostly 1.6 to 3 times too large."}, "notes": ["The gradients are for atoms at rest. Vzz is the tensor's principal value of largest size. A coupling is the size of eQVzz/h, for the isotope's tabulated quadrupole moment Q (Stone, IAEA, INDC(NDS)-0833, 2021). A site's number counts its element's sites in the structure's order.", "Spin–orbit coupling is left out, which can move the gradients at and beside Eu. In our tests it moved some heavy elements' by next to nothing, and Bi's in Bi₂Se₃ by over half.", "Our tests had no ²H, and no ¹⁴N in a molecule. Where water or a CH₃, NH₃ or NH₄ group turns, a measured coupling is an average, and can be far smaller.", "The remaining notes are on the crystal's structure and ground state.", "r²SCAN puts Eu's filled 4f levels too high, which narrows the gap of a compound of divalent Eu or closes it, and its volume can be 5% too small. It also binds trivalent Eu too weakly, by about 0.6 eV for each Eu atom beyond its usual error, in our test against measurement.", "Beside the open 4f shell of trivalent Ce, Eu or Yb, the gap in r²SCAN+rVV10 usually opens at the 4f levels, and was 4 to 8 times too narrow in our tests on five oxides.", "r²SCAN+rVV10 can choose the wrong magnetic order, or give one to a crystal that really has none."], "caution": "Some of these results are doubtful; see the notes after them.", "values": {"sites": {"Eu": {"Vzz_1e21_V_per_m2": null}, "C1": {"Vzz_1e21_V_per_m2": -1.45, "asymmetry": 0.7}, "C2": {"Vzz_1e21_V_per_m2": 3.51, "asymmetry": 0.26}, "O1": {"Vzz_1e21_V_per_m2": -9.76, "asymmetry": 0.97, "isotope": "17O", "quadrupole_coupling_size_MHz": 6.04, "highest_NQR_line_MHz": 1.61}, "O2": {"Vzz_1e21_V_per_m2": -13.3, "asymmetry": 0.64, "isotope": "17O", "quadrupole_coupling_size_MHz": 8.26, "highest_NQR_line_MHz": 2.32}, "O3": {"Vzz_1e21_V_per_m2": -11.1, "asymmetry": 0.84, "isotope": "17O", "quadrupole_coupling_size_MHz": 6.86, "highest_NQR_line_MHz": 1.86}, "O4": {"Vzz_1e21_V_per_m2": -14.5, "asymmetry": 0.8, "isotope": "17O", "quadrupole_coupling_size_MHz": 8.96, "highest_NQR_line_MHz": 2.45}, "N1": {"Vzz_1e21_V_per_m2": -7.51, "asymmetry": 0.85, "Vzz_axis": "at right angles to c", "isotope": "14N", "quadrupole_coupling_size_MHz": 3.71, "highest_NQR_line_MHz": 3.57}, "N2": {"Vzz_1e21_V_per_m2": -8.03, "asymmetry": 0.38, "isotope": "14N", "quadrupole_coupling_size_MHz": 3.97, "highest_NQR_line_MHz": 3.36}, "H1": {"Vzz_1e21_V_per_m2": 2.73, "asymmetry": 0.1, "isotope": "2H", "quadrupole_coupling_size_MHz": 0.188, "highest_NQR_line_MHz": 0.146}, "H2": {"Vzz_1e21_V_per_m2": 3.38, "asymmetry": 0.14, "isotope": "2H", "quadrupole_coupling_size_MHz": 0.234, "highest_NQR_line_MHz": 0.184}, "H3": {"Vzz_1e21_V_per_m2": 4.35, "asymmetry": 0.12, "isotope": "2H", "quadrupole_coupling_size_MHz": 0.3, "highest_NQR_line_MHz": 0.234}}}, "structure": {"cell": {"a": 8.711, "c": 9.732}, "sites": [["Eu", "3a", 0.2253, 0, "2/3"], ["C", "6c", 0.0412, 0.7121, 0.3972], ["C", "6c", 0.098, 0.6219, 0.4952], ["O", "3b", 0.7553, 0, "1/6"], ["O", "6c", 0.0621, 0.465, 0.4768], ["O", "6c", 0.1823, 0.7122, 0.5992], ["O", "6c", 0.3387, 0.5209, 0.6656], ["N", "3a", 0.9263, 0, "2/3"], ["N", "6c", 0.0647, 0.8716, 0.433], ["H", "6c", 0.073, 0.721, 0.8909], ["H", "6c", 0.2893, 0.5986, 0.6489], ["H", "6c", 0.1322, 0.5368, 0.0181]], "relaxed_in": "r²SCAN+rVV10", "starting_structure": "a measured one from the Crystallography Open Database"}, "ground_state": {"method": "r²SCAN+rVV10", "program": "dft", "energy_above_hull_meV_per_atom": 148, "magnetic_order": "ferrimagnetic", "kind_of_order_is_decided_in_this_method": false}, "notes_on_the_results": {"notes": ["In 10²¹ V/m², Vzz comes out as +10.4 (asymmetry 0.61) at Eu. That isn't given as a value, since the f shell isn't half full, and this calculation can't be relied on for which of its orbitals are filled.", "By Löwdin's projections, N1's p orbital along the axis of Vzz holds 1.43 electrons, and the two across it 1.10 each on average; N2's p orbital along the axis of Vzz holds 1.49 electrons, and the two across it 1.13 each on average. These counts move charge from anions to cations, so they compare only between sites with like neighbours, and to about 0.03 electron. In our tests such counts followed large changes of a gradient, but not always those of about 10%.", "The gradients are those of the magnetic state, whose order, uneven filling of the orbitals or slight distortion can give a site a gradient or an asymmetry that the structure's symmetry forbids. Where it makes a site's atoms differ, the largest is given. Vzz runs from −7.51 to −7.26 at N1, from −8.03 to −7.78 at N2, from +7.0 to +10.4 at Eu, from −13.3 to −12.4 at O2 and from −11.1 to −10.4 at O3. An NQR line leaves out the hyperfine field of that order, which would split it.", "Where the asymmetry is near 1, Vzz's sign and axis say little.", "The remaining notes are on the crystal's structure and ground state.", "The crystal's relaxation moved far from the starting structure.", "Its Eu has a moment of about 6 μB, which marks it as trivalent, or nearly so. The real trivalent ion has no moment in its ground state, since its orbital moment, which is left out here, cancels its spin. r²SCAN+rVV10 also puts its one empty majority-spin 4f level at or just above the Fermi level, which closes any real gap or makes it far too narrow.", "The magnetic order is undecided, since the lowest states are too close to rank with confidence.", "Relaxing the crystal in its magnetic order failed or led to another order, so its structure is not its own minimum."]}, "run_times": {"this_property": ["r²SCAN+rVV10 single point with electric field gradients, with its SCF unconverged (63 atoms, 100 k-points, spin-polarised): 14 min on 16 vCPUs (AMD EPYC).", "r²SCAN+rVV10 single point with electric field gradients (63 atoms, 100 k-points, spin-polarised): 12 min on 32 vCPUs (AMD EPYC).", "r²SCAN+rVV10 single point, with its SCF unconverged (63 atoms, 100 k-points, spin-polarised): 18 min on 16 vCPUs (AMD EPYC).", "r²SCAN+rVV10 single point (63 atoms, 100 k-points, spin-polarised): 11 min on 32 vCPUs (AMD EPYC).", "Together these used 21 vCPU-hours."]}}